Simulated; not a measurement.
{"formula": "La3Au4Ga4", "space_group": "Immm", "property": "relaxed structure and formation energy", "method": {"name": "r²SCAN", "program": "our DFT code", "known_error": "On alloys and other crystals with few anions or none in our tests, it missed measured formation enthalpies by 0.05 eV per atom and volumes by 1.5% on average. Its competing phases and elements may have used any of our builds. Put on one zero, their energies agreed within 0.13 meV per atom in nine of ten, but about one magnetic run in fifty ended in another state."}, "notes": ["A learned potential took the relaxation's first steps, and DFT finished it. No distortion of lower symmetry was looked for, except any that an order of spins or orbitals brings, so the crystal may be unstable against one.", "The values with spin–orbit coupling rest on a further run, with no atom moved. All the others leave it out. In our tests on six compounds, our DFT code and VASP differed by 0.01 eV per atom on average in the coupling's effect on the formation energy.", "The hull is built from a list of measured and predicted phases of these elements, in the same method. Most of those were relaxed by a learned potential and then loosely by DFT, which in a few left the potential's cell as it was.", "In our tests the cohesive energies of 22 transition metals missed by 0.4 eV per atom on average, and a compound carries its elements' errors in proportion.", "The states at the Fermi level are averaged over about 0.1 eV.", "A label such as La1 counts that element's sites, in the structure's order.", "The formation energy is relative to double hcp La, fcc Au and α-Ga.", "Our list of phases has no other structure of this formula, so none was compared."], "values": {"formation_energy_eV_per_atom": -0.807, "energy_above_hull_meV_per_atom": 32, "cohesive_energy_eV_per_atom": 4.16, "band_gap_eV": 0.0, "states_at_fermi_level_per_eV_per_atom": 0.63, "unenhanced_sommerfeld_coefficient_mJ_per_K2_per_mol_of_atoms": 1.48, "density_g_per_cm3": 9.8, "volume_Å3_per_atom": 22.85, "magnetic_order": "none", "formation_energy_with_spin_orbit_eV_per_atom": -0.835, "band_gap_with_spin_orbit_eV": 0.0, "states_at_fermi_level_with_spin_orbit_per_eV_per_atom": 0.62, "dimensions_of_bonding": 3, "is_polar": false, "nearest_neighbours_Å": {"Au–Ga": 2.56, "La–Au": 3.28}, "neighbours": {"La1": "8 Au at 3.36 Å and 4 Ga at 3.40 Å", "La2": "6 Au (4 at 3.28 and 2 at 3.38 Å) and 8 Ga (4 at 3.35, 2 at 3.38 and 2 at 3.52 Å)", "Au1": "2 Ga at 2.56 Å, 1 Au at 2.79 Å and 6 La (4 at 3.36 and 2 at 3.38 Å)", "Au2": "5 Ga (1 at 2.57, 2 at 2.61 and 2 at 2.65 Å) and 4 La at 3.28 Å", "Ga1": "4 Au (2 at 2.61 and 2 at 2.65 Å), 4 Ga at 3.06 Å and 4 La (2 at 3.38 and 2 at 3.52 Å) [distorted cuboctahedron]", "Ga2": "3 Au (2 at 2.56 and 1 at 2.57 Å) and 6 La (4 at 3.35 and 2 at 3.40 Å)"}, "lowest_mixture_of_other_formulas": [{"formula": "LaAuGa", "space_group": "Imm2", "share_of_atoms": 0.545, "formation_energy_eV_per_atom": -0.905, "structure_is_from": "Alexandria"}, {"formula": "LaAu2Ga2", "space_group": "P4/nmm", "share_of_atoms": 0.455, "formation_energy_eV_per_atom": -0.76, "structure_is_from": "Alexandria"}], "energy_above_that_mixture_meV_per_atom": 32}, "structure": {"cell": {"a": 4.205, "b": 4.44, "c": 26.925}, "sites": [["La", "2a", 0, 0, 0], ["La", "4j", 0.5, 0, 0.35], ["Au", "4i", 0, 0, 0.4482], ["Au", "4j", 0.5, 0, 0.1944], ["Ga", "4i", 0, 0, 0.2516], ["Ga", "4j", 0.5, 0, 0.0991]], "relaxed_in": "r²SCAN", "before_relaxation": {"source": "a calculated one from the Alexandria database", "space_group": "Immm", "cell": {"a": 4.23, "b": 4.466, "c": 27.158}, "sites": [["La", "2a", 0, 0, 0], ["La", "4j", 0.5, 0, 0.3497], ["Au", "4i", 0, 0, 0.4484], ["Au", "4j", 0.5, 0, 0.1933], ["Ga", "4i", 0, 0, 0.2514], ["Ga", "4j", 0.5, 0, 0.0984]]}}, "repeats": [{"of": "relaxation and ground state", "report": ["VASP relaxed La₃Au₄Ga₄ again in r²SCAN, from our DFT code's structure but with its own starting spins, with VASP's own PAW files and energies of the elements. Our DFT code's values are in brackets.", "It has space group Immm, with a = 4.201 Å (4.205 Å), b = 4.439 Å (4.440 Å), c = 26.938 Å (26.925 Å), and no atom shifted by more than 0.017 Å within the cell.", "Formation energy: −0.808 eV per atom (−0.807).", "Volume: 22.83 Å³ per atom (22.85).", "Gap: 0.00 eV (0.00)."], "run_times": {"this_calculation": ["The learned potential PET-OMat, finite-difference Hessian to precondition DFT's relaxation (11 atoms): 17 s on 4 vCPUs (AMD EPYC)."]}}], "notes_on_the_results": {"notes": ["No lower state came from starting with parallel or opposed spins."]}, "run_times": {"relaxation_and_ground_state": ["The learned potential PET-MAD, first guess at the structure, which DFT may not use (11 atoms): 11 s on 4 vCPUs (AMD EPYC).", "Our DFT code, r²SCAN single point, 7 runs (11 atoms): from 11 s (200 k-points, light settings) to 21 s (144 k-points, spin-polarised, light settings) on 4 vCPUs, summing to 1.9 min.", "Our DFT code, r²SCAN single point, 5 runs: from 12 s (11 atoms, 400 k-points) to 43 s (22 atoms, 100 k-points, spin-polarised, light settings) on 16 vCPUs (AMD EPYC), summing to 2.3 min.", "Our DFT code, r²SCAN relaxation (11 atoms, 144 k-points, 5 steps): 10 s on 16 vCPUs (AMD EPYC).", "Our DFT code, r²SCAN single point with band energies (11 atoms, 200 k-points, bands at 171 k-points): 15 s on 16 vCPUs (AMD EPYC).", "Our DFT code, r²SCAN single point with density of states (11 atoms, 147 k-points, 1,176-point k-mesh for the density of states): 18 s on 16 vCPUs (AMD EPYC).", "Our DFT code, r²SCAN+SOC single point with density of states (11 atoms, 147 k-points, 1,176-point k-mesh for the density of states): 59 s on 16 vCPUs (AMD EPYC).", "Together these used 73 vCPU-minutes."]}}